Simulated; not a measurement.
{"material": "amorphous Si₃₃Te₆₇", "family": "selector and phase-change alloys", "design": {"base": "Te", "second": "Si", "second_percent": 33, "third": null, "third_percent": 0, "fourth": null, "fourth_percent": 0}, "nominal_atomic_percent": {"Si": 33.0, "Te": 67.0}, "method": "One cell of this glass, which learned potentials quenched from the melt and DFT then relaxed. One cell's values scatter about the glass's. The melts were cooled under a load, which was chosen to bring six trial glasses near their measured densities. So fast a quench leaves more disorder than a real glass has, and the composition may really crystallise or unmix. VASP then calculated the cells in r²SCAN+rVV10 at one k-point, without spin. A cell counts as relaxed if no force is over 0.15 eV/Å. A learned potential proposes how the ions follow a strain or a field, and directions in which it slides are pinned. That can leave one cell's modulus a fifth too high. The moduli are Voigt's averages, an upper bound. Neighbours are counted within 0.4 Å of the sum of their covalent radii but not across four-membered rings, and their means are over the atoms. The mean bond length averages each kind of bond's median. The formation energy is from the elements' crystals and molecules, whose runs had their own cutoff and k-meshes, with no correction. The electrons' responses are plain r²SCAN's. The spectrum is of independent electrons on a finer mesh, with the empty bands raised by HSE06's shift. Tauc's line is fitted where α is 100,000 to 400,000 per cm. The index is at 1550 nm, from that spectrum alone. The index leaves out the defects' absorption, below the Tauc gap or under 0.25 eV in r²SCAN. A nearly gapless cell's index can be a fifth from the others'.", "check_against_measurements": {"summary": "Against measurements on chalcogenide films and glasses, this method's mean error, and its root-mean-square error in a change, were: density 3% low and 4% (32 cases, and 1 with no value); Young's modulus 14% low and 20% (32 cases); index 7% high and 11% (18 cases); dielectric constant κ 4% high and 24% (8 cases, and 2 with no value); Tauc gap 22% low and 29% (27 cases). Over amorphous materials of all sorts, they were 1% high and 2% for 50 bond lengths, and 1% high and 13% for 53 coordination numbers. Between like materials the Tauc gap did no better than predicting no change. There were too few cases to judge dielectric constant κ. No formation energy or thermal conductivity was compared.", "properties": {"density": {"bar": "met", "least_change_taken_as_resolved": "10%"}, "Young's modulus": {"bar": "missed, with an error in a change of 20%, against a bar of 13% and 44% for predicting no change", "least_change_taken_as_resolved": "22%"}, "refractive index": {"bar": "missed, with an error in a change of 11%, against a bar of 3.5% and 22% for predicting no change", "least_change_taken_as_resolved": "13%"}, "mean bond length": {"bar": "missed, with an error in a change of 2.7% among films, against a bar of 2% and 22% for predicting no change", "least_change_taken_as_resolved": "4%"}, "mean coordination number": {"bar": "missed, with an error in a change of 13% (15% among films), against a bar of 10% and 69% for predicting no change", "least_change_taken_as_resolved": "17%"}}, "failed": {"Tauc gap, between like materials": "an error in a change of 29%, against a bar of 9% and 24% for predicting no change"}}, "atoms_in_the_cell": {"Si": 33, "Te": 67}, "density_g_per_cm3": 4.303, "youngs_modulus_gpa": 14.831, "mean_coordination": 2.68, "mean_bond_length_angstrom": 2.546, "formation_energy_ev_per_atom": 0.016, "bulk_modulus_gpa": 12.979, "shear_modulus_gpa": 5.662, "failures": [], "structure_from_the_learned_potential": {"cubic_cell_side_angstrom": 15.335, "positions_angstrom": {"Si": [[8.752, 6.729, 12.38], [10.693, 2.6, 5.339], [8.82, 3.788, 4.54], [14.73, 7.373, 11.114], [11.545, 14.796, 13.41], [5.341, 15.202, 11.504], [15.078, 3.466, 10.865], [10.825, 13.081, 1.443], [11.225, 7.288, 10.001], [5.223, 3.475, 4.287], [5.277, 11.655, 5.435], [8.62, 12.824, 4.375], [7.447, 6.584, 10.428], [0.722, 11.109, 6.436], [6.635, 9.992, 13.426], [7.262, 7.732, 13.909], [1.962, 9.184, 5.894], [15.106, 1.911, 0.516], [11.193, 14.576, 6.953], [3.343, 11.862, 4.126], [8.021, 13.728, 12.254], [10.57, 14.137, 4.746], [13.766, 12.206, 8.03], [12.154, 11.644, 0.147], [3.458, 3.602, 5.77], [7.058, 5.229, 1.469], [1.987, 2.845, 2.746], [13.283, 1.05, 13.342], [2.776, 8.768, 12.484], [2.491, 2.841, 8.507], [3.127, 1.987, 10.614], [13.3, 8.818, 1.242], [5.38, 6.37, 13.627]], "Te": [[10.678, 4.673, 10.089], [10.171, 1.485, 7.577], [6.52, 13.88, 5.334], [13.596, 10.622, 6.075], [12.598, 12.514, 13.167], [11.281, 5.985, 6.517], [4.854, 11.38, 7.868], [8.162, 4.762, 8.841], [8.712, 3.401, 2.015], [14.523, 5.582, 2.143], [6.412, 14.9, 13.804], [1.884, 3.482, 12.189], [8.81, 10.547, 5.489], [5.642, 5.846, 3.475], [10.809, 8.2, 12.279], [13.474, 7.639, 8.924], [2.907, 1.263, 6.576], [2.409, 13.598, 0.667], [7.385, 8.864, 9.365], [0.103, 3.698, 8.393], [0.732, 7.202, 6.551], [0.193, 1.041, 2.857], [10.938, 0.949, 3.482], [1.636, 4.712, 4.454], [7.978, 7.563, 0.992], [5.979, 4.196, 14.755], [1.812, 7.537, 10.466], [1.421, 13.136, 5.092], [12.266, 12.762, 3.517], [8.885, 6.254, 4.997], [5.597, 2.296, 10.899], [12.885, 2.848, 15.089], [3.878, 8.833, 7.475], [5.118, 5.943, 11.151], [8.419, 12.424, 1.901], [0.721, 11.679, 8.908], [10.189, 15.146, 0.122], [14.52, 7.176, 15.115], [14.091, 9.182, 12.726], [6.458, 9.78, 4.24], [6.71, 13.632, 10.11], [9.516, 4.345, 12.685], [3.208, 7.275, 14.495], [4.419, 13.463, 2.51], [1.405, 3.858, 0.491], [13.776, 5.232, 12.123], [1.282, 10.639, 13.274], [12.053, 11.898, 9.83], [8.746, 11.365, 12.909], [9.958, 15.194, 11.487], [14.387, 11.107, 1.195], [7.032, 2.455, 5.685], [2.884, 14.823, 10.982], [5.42, 10.739, 0.168], [12.744, 4.008, 5.194], [0.124, 0.086, 14.162], [3.719, 12.238, 13.886], [13.515, 1.471, 10.871], [11.003, 9.438, 0.358], [4.016, 4.797, 7.91], [4.349, 1.917, 2.532], [13.124, 7.672, 3.442], [4.884, 9.973, 11.518], [10.085, 12.574, 8.046], [9.902, 8.475, 8.231], [2.669, 9.526, 3.423], [13.683, 14.646, 7.29]]}}, "structure_relaxed_by_dft": {"cubic_cell_side_angstrom": 15.406, "positions_angstrom": {"Si": [[8.806, 6.714, 12.435], [10.804, 2.703, 5.378], [8.909, 3.851, 4.575], [14.758, 7.464, 11.042], [11.602, 14.841, 13.482], [5.341, 15.329, 11.69], [15.045, 3.493, 10.854], [10.874, 13.123, 1.432], [11.271, 7.461, 9.999], [5.28, 3.498, 4.394], [5.359, 11.735, 5.407], [8.713, 12.984, 4.353], [7.443, 6.582, 10.528], [0.795, 11.15, 6.458], [6.643, 9.917, 13.416], [7.298, 7.687, 13.97], [2.015, 9.196, 5.97], [15.233, 1.898, 0.492], [11.269, 14.713, 6.917], [3.423, 11.888, 4.099], [7.998, 13.703, 12.325], [10.658, 14.328, 4.692], [13.856, 12.284, 8.002], [12.204, 11.671, 0.152], [3.52, 3.631, 5.878], [7.057, 5.278, 1.523], [2.016, 2.836, 2.831], [13.29, 1.071, 13.411], [2.743, 8.734, 12.491], [2.6, 2.887, 8.671], [3.102, 2.093, 10.838], [13.275, 8.727, 1.173], [5.385, 6.355, 13.739]], "Te": [[10.767, 4.822, 10.016], [10.25, 1.547, 7.571], [6.563, 13.983, 5.269], [13.731, 10.662, 6.074], [12.636, 12.549, 13.253], [11.263, 6.137, 6.651], [4.913, 11.462, 7.839], [8.153, 4.789, 8.92], [8.797, 3.52, 2.046], [14.527, 5.485, 2.151], [6.437, 14.865, 13.948], [1.692, 3.56, 12.305], [8.982, 10.685, 5.44], [5.629, 5.857, 3.52], [10.821, 8.262, 12.323], [13.521, 7.838, 8.854], [3.115, 1.29, 6.781], [2.44, 13.535, 0.553], [7.355, 8.889, 9.485], [0.167, 3.597, 8.404], [0.713, 7.236, 6.599], [0.242, 1.005, 2.831], [11.189, 1.08, 3.51], [1.656, 4.7, 4.542], [7.907, 7.631, 1.003], [5.931, 4.195, 14.939], [1.787, 7.552, 10.426], [1.5, 13.157, 5.071], [12.32, 12.873, 3.494], [8.902, 6.306, 5.095], [5.568, 2.393, 11.25], [13.059, 2.945, 15.141], [3.967, 8.874, 7.518], [5.094, 5.961, 11.261], [8.46, 12.496, 1.897], [0.733, 11.77, 8.923], [10.31, 15.228, 0.166], [14.58, 7.081, 15.179], [14.16, 9.189, 12.75], [6.613, 9.867, 4.27], [6.683, 13.832, 10.181], [9.716, 4.373, 12.658], [3.186, 7.285, 14.536], [4.453, 13.454, 2.401], [1.505, 3.816, 0.54], [13.682, 5.316, 11.949], [1.292, 10.655, 13.292], [12.131, 12.009, 9.795], [8.733, 11.32, 12.827], [9.959, 15.141, 11.582], [14.399, 11.019, 1.226], [7.143, 2.464, 5.714], [2.874, 15.001, 11.227], [5.468, 10.682, 0.106], [12.817, 4.175, 5.383], [15.402, 15.396, 14.253], [3.783, 12.175, 13.844], [13.465, 1.52, 10.934], [11.011, 9.472, 0.317], [4.076, 4.866, 8.01], [4.344, 1.809, 2.793], [12.841, 7.47, 3.266], [4.88, 9.894, 11.509], [10.165, 12.707, 8.027], [9.854, 8.61, 8.257], [2.732, 9.521, 3.502], [13.753, 14.73, 7.258]]}}, "run_times": ["melt and quench on a learned NEP in LAMMPS, and an anneal on PET-MAD-S 1.6, 6 runs (100 atoms): 842 to 1,155 s each on 4 vCPUs (AMD EPYC).", "r²SCAN+rVV10 relaxation in VASP, 6 runs (100 atoms): 373 to 2,117 s each on 16 vCPUs (AMD EPYC, Intel Xeon).", "r²SCAN response to a field in VASP, 4 runs (100 atoms): 985 to 1,985 s each on 16 vCPUs (AMD EPYC, Intel Xeon).", "r²SCAN+rVV10 force constants in VASP, 4 runs (100 atoms): 432 to 917 s each on 16 vCPUs (AMD EPYC, Intel Xeon).", "r²SCAN+rVV10 elastic constants in VASP, 6 runs (100 atoms): 802 to 1,339 s each on 16 vCPUs (AMD EPYC, Intel Xeon).", "HSE06 levels in VASP, 4 runs (100 atoms): 133 to 202 s each on 16 vCPUs (AMD EPYC, Intel Xeon).", "r²SCAN optical spectrum in VASP, 4 runs (100 atoms): 479 to 814 s each on 16 vCPUs (AMD EPYC)."]}